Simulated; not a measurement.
{"formula": "Sr2Ag2In3", "space_group": "C2/m", "property": "electric field gradients and quadrupole couplings", "method": {"name": "r²SCAN", "program": "dft", "known_error": "In our tests on 74 crystals, 83 quadrupole couplings of various elements lay typically 10% from the measured ones, and within 25% four times in five, though small ones can be far off."}, "notes": ["The gradients are for atoms at rest. Vzz is the tensor's principal value of largest size. A coupling is the size of eQVzz/h, for the isotope's tabulated quadrupole moment Q (Stone, IAEA, INDC(NDS)-0833, 2021). A site's number counts its element's sites in the structure's order.", "Spin–orbit coupling is left out, which can move the gradients at and beside In. In our tests it moved some heavy elements' by next to nothing, and Bi's in Bi₂Se₃ by over half."], "caution": "Some of these results are doubtful; see the notes after them.", "values": {"sites": {"Sr": {"Vzz_1e21_V_per_m2": -3.0, "asymmetry": 0.91, "isotope": "87Sr", "quadrupole_coupling_size_MHz": 22.1, "highest_NQR_line_MHz": 3.43}, "Ag": {"Vzz_1e21_V_per_m2": 6.62, "asymmetry": 0.25}, "In1": {"Vzz_1e21_V_per_m2": 6.65, "asymmetry": 0.04, "Vzz_axis": "towards a neighbouring In", "isotope": "115In", "quadrupole_coupling_size_MHz": 124, "highest_NQR_line_MHz": 20.7}, "In2": {"Vzz_1e21_V_per_m2": 7.81, "asymmetry": 0.14, "Vzz_axis": "along a", "isotope": "115In", "quadrupole_coupling_size_MHz": 146, "highest_NQR_line_MHz": 24.3}}}, "structure": {"cell": {"a": 11.538, "b": 4.668, "c": 7.941, "beta": 117.92}, "sites": [["Sr", "4i", 0.359, 0, 0.2256], ["Ag", "4i", 0.3645, 0, 0.7915], ["In", "2a", 0, 0, 0], ["In", "4i", 0.1288, 0, 0.4406]], "relaxed_in": "r²SCAN", "starting_structure": "a calculated one from the Alexandria database"}, "ground_state": {"method": "r²SCAN", "program": "dft", "energy_above_hull_meV_per_atom": 82, "magnetic_order": "none"}, "notes_on_the_results": {"notes": ["By Löwdin's projections, In1's p orbital along the axis of Vzz holds 0.71 electrons, and the two across it 0.95 each on average; In2's p orbital along the axis of Vzz holds 0.65 electrons, and the two across it 0.78 each on average. These counts move charge from anions to cations, so they compare only between sites with like neighbours, and to about 0.03 electron. In our tests such counts followed large changes of a gradient, but not always those of about 10%.", "At Sr and Ag, a coarser mesh of k-points may change the gradient by up to a quarter, or by 0.04 × 10²¹ V/m² where it is small.", "Where the asymmetry is near 1, Vzz's sign and axis say little."]}, "run_times": {"this_property": ["r²SCAN single point with electric field gradients, 2 runs (7 atoms): 15 s (1,080 k-points) and 19 s (2,112 k-points) on 16 vCPUs (AMD EPYC).", "r²SCAN single point (7 atoms, 480 k-points): 12 s on 16 vCPUs (AMD EPYC).", "Together these used 12 vCPU-minutes."]}}